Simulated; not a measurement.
{"formula": "MnCo2Zn", "space_group": "Imm2", "property": "relaxed structure and formation energy", "method": {"name": "r²SCAN", "program": "dft", "known_error": "On magnetic metals in our tests, it missed measured formation enthalpies by 0.08 eV per atom and volumes by 2% on average. Its competing phases and elements may have used any of our builds. Put on one zero, their energies agreed within 0.13 meV per atom in nine of ten, but about one magnetic run in fifty ended in another state."}, "notes": ["A learned potential took the relaxation's first steps, and DFT finished it. No distortion of lower symmetry was looked for, except any that an order of spins or orbitals brings, so the crystal may be unstable against one.", "The hull is built from a list of measured and predicted phases of these elements, in the same method. Most of those were relaxed by a learned potential and then loosely by DFT, which in a few left the potential's cell as it was.", "In our tests the cohesive energies of 22 transition metals missed by 0.4 eV per atom on average, and a compound carries its elements' errors in proportion.", "The states at the Fermi level are averaged over about 0.1 eV.", "A label such as Co1 counts that element's sites, in the structure's order.", "The formation energy is relative to antiferromagnetic δ-Mn (lower in r²SCAN than its usual form), ferromagnetic fcc Co (lower in r²SCAN than its usual form) and hcp Zn.", "r²SCAN puts the magnetic metals Cr, Fe and Co too low in energy beside many of their compounds, so one that has been made can seem unstable, most of all where that element is among its competing phases. In our tests, the formation energies of CoSb, Co₂P, Zr₂Co, HfCo₂, FeGe, FeSi and Cr₃Si lay about 0.1 to 0.2 eV per atom above measured ones, but those of Pt's alloys with Cr or Fe (CrPt₃, FePt, FePt₃ and Fe₃Pt) lay about as far below.", "r²SCAN can give a metal moments that are too large, or that the real one lacks, and can choose the wrong order."], "structure": {"cell": {"a": 3.017, "b": 4.065, "c": 7.985}, "sites": [["Mn", "2a", 0, 0, 0], ["Co", "2a", 0, 0, 0.4817], ["Co", "2b", 0, 0.5, 0.7535], ["Zn", "2b", 0, 0.5, 0.2315]], "relaxed_in": "r²SCAN", "before_relaxation": {"source": "a calculated one from the Alexandria database", "space_group": "Imm2", "cell": {"a": 2.892, "b": 4.068, "c": 8.234}, "sites": [["Mn", "2a", 0, 0, 0], ["Co", "2a", 0, 0, 0.4826], ["Co", "2b", 0, 0.5, 0.7483], ["Zn", "2b", 0, 0.5, 0.2348]]}}, "values": {"formation_energy_eV_per_atom": -0.091, "energy_above_hull_meV_per_atom": 41, "cohesive_energy_eV_per_atom": 3.63, "band_gap_eV": 0.0, "states_at_fermi_level_per_eV_per_atom": 0.41, "unenhanced_sommerfeld_coefficient_mJ_per_K2_per_mol_of_atoms": 0.96, "density_g_per_cm3": 8.08, "volume_Å3_per_atom": 12.24, "magnetic_order": "ferromagnetic", "kind_of_order_is_decided_in_this_method": true, "net_moment_μB_per_formula_unit": 6.94, "dimensions_of_bonding": 3, "is_polar": true, "nearest_neighbours_Å": {"Co–Co": 2.37, "Co–Zn": 2.5, "Mn–Co": 2.52}, "neighbours": {"Mn": "8 Co (2 at 2.52, 4 at 2.54 and 2 at 2.83 Å), 4 Zn (2 at 2.62 and 2 at 2.75 Å) and 2 Mn at 3.02 Å", "Co1": "2 Co at 2.37 Å, 4 Zn (2 at 2.50 and 2 at 2.85 Å) and 4 Mn at 2.54 Å", "Co2": "2 Co at 2.37 Å, 4 Mn (2 at 2.52 and 2 at 2.83 Å) and 4 Zn at 2.54 Å", "Zn": "8 Co (2 at 2.50, 4 at 2.54 and 2 at 2.85 Å) and 4 Mn (2 at 2.62 and 2 at 2.75 Å)"}, "shortest_distances_of_other_pairs_Å": {"Zn–Zn": 3.02}, "lowest_mixture_of_other_formulas": [{"formula": "MnCo2", "space_group": "Cmmm", "share_of_atoms": 0.536, "formation_energy_eV_per_atom": -0.151, "structure_is_from": "our own calculations"}, {"formula": "MnCoZn2", "space_group": "I4/mmm", "share_of_atoms": 0.286, "formation_energy_eV_per_atom": -0.135, "structure_is_from": "Alexandria"}, {"formula": "Co2Zn3", "space_group": "P4_132", "share_of_atoms": 0.179, "formation_energy_eV_per_atom": -0.069, "structure_is_from": "our own calculations"}], "energy_above_that_mixture_meV_per_atom": 41}, "notes_on_the_results": {"notes": ["Another structure of this formula, one built by analogy with a form of MnNi₂Zn, in space group Fm-3m, lies 101 meV per atom above the crystal."]}, "run_times": {"relaxation_and_ground_state": ["The learned potential PET-OMat, first guess at the structure, which DFT may not use (4 atoms): 6 s on 4 vCPUs (AMD EPYC).", "r²SCAN single point, 12 runs (spin-polarised): from 7 s (4 atoms, 192 k-points) to 27 s (4 atoms, 648 k-points, light settings) on 4 vCPUs (Intel Xeon), summing to 2.9 min.", "r²SCAN single point, 11 runs (8 atoms, spin-polarised): from 7 s (400 k-points, light settings) to 20 s (864 k-points) on 16 vCPUs (Intel Xeon), summing to 2.4 min.", "r²SCAN relaxation, 5 runs (spin-polarised): from 9 s (4 atoms, 768 k-points, 2 steps) to 52 s (4 atoms, 4,320 k-points, 6 steps) on 16 vCPUs (Intel Xeon), summing to 1.8 min.", "r²SCAN single point with band energies (4 atoms, 4,320 k-points, bands at 656 k-points, spin-polarised): 74 s on 16 vCPUs (Intel Xeon).", "Together these used 98 vCPU-minutes."]}}